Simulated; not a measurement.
{"material": "amorphous SiO₂/largely crystalline HfO₂ with an oxide layer of 50% Tb and 50% Ti", "family": "dipole layers between amorphous silica and largely crystalline hafnia", "design": {"dopant": "Tb", "codopant": "Ti", "share": 50}, "added_cations_1e14_per_cm2": {"Tb": 3.63, "Ti": 3.63}, "method": "Learned potentials made this structure. NEP89 quenched the two films, and PET-MAD relaxed them, and then, with every mass set to 25 u, melted the middle of the stack at 5000 K, held it at 3200 K for 4.5 ps, cooled it to 1400 K in 9 ps and then to 100 K, and relaxed it. r²SCAN in our DFT code at 500 eV (PAW, Γ point, dipole correction) then relaxed it for up to 12 steps, towards 0.12 eV/Å. Atoms tagged 0 stayed where the potentials put them, and those tagged 2 moved as one body. The undoped stacks' and crystalline oxides' values were calculated beforehand in our DFT code, with the same PAW files. A threshold shift is the vacuum step of a blank, which is the same stack with a layer of HfO₂, less this stack's. The learned potential is poor for open 4f shells, so it melted Y in place of Tb, and only the DFT relaxation tells the two apart. There Tb is trivalent, with its 4f electrons held in the core, so their levels are left out of the gap.", "check_against_measurements": "This method missed its check: for six elements, differences between mean shifts were 0.32 V off, where 0.25 was allowed and predicting no change gives 0.44. That supports a large change's direction, and not its size. The other quantities are unchecked. No measured shift was compared for Tb. Measured with Ti alone, in other stacks: about +0.25 V for 1 nm of its oxide (Maeng et al., Applied Physics Letters 96, 082905, 2010).", "limits": "There is no silicon channel, gate metal or fixed charge, and the layer was put at the interface by hand. The potentials have no explicit long-range electrostatics. PET-MAD's energies favour large dipoles more than r²SCAN's do, so it probably exaggerates differences between layers. The slab's free faces can set its gap. The melt's height is fixed by an assumed volume for each oxide, which the added thickness mostly repeats.", "note": "This is one small glass. Its step scatters from glass to glass by 0.6 to 1.2 V, depending on the layer, so only the mean of many is a prediction. A state's shares are as our DFT code divides it among the atoms, and another division would give other shares.", "caution": "Some of these results are doubtful; see the notes after them.", "zero_of_the_shifts": "The blank only adds HfO₂ to HfO₂, which should shift nothing, yet its vacuum step lies 0.26 ± 0.05 V from that of the stack with no layer, for an unknown cause. So the zero of these shifts is unsure by about that much, and those from the blank were mostly more negative than the measured ones. This layer's mean shift is negative from the blank and positive from the stack with no layer, so the calculation doesn't show which way it moves a threshold.", "threshold_shift_of_all_cells_V": {"mean": -0.234, "standard_error": 0.068, "cells": 128, "mean_from_the_stack_with_no_layer": 0.031}, "r2SCAN": {"vacuum_step_hafnia_less_silica_eV": -1.195, "slab_gap_eV": 3.313, "highest_filled_state_shares": {"O": 0.95, "Si": 0.0, "Hf": 0.04, "Tb": 0.0, "Ti": 0.0}, "lowest_empty_state_shares": {"O": 0.21, "Si": 0.02, "Hf": 0.0, "Tb": 0.02, "Ti": 0.75}, "threshold_shift_V": -0.507, "largest_force_left_eV_per_angstrom": 0.056, "dopants": {"Tb": {"effective_coordination_number": 5.32, "oxygen_bond_angstrom": 2.252, "share_of_its_oxygens_on_Si": 0.38, "share_of_its_oxygens_on_Hf": 0.48}, "Ti": {"effective_coordination_number": 4.39, "oxygen_bond_angstrom": 1.862, "share_of_its_oxygens_on_Si": 0.39, "share_of_its_oxygens_on_Hf": 0.44}}, "Si_O_Si_bridges": 43, "oxygens_on_one_Si": 10, "O_O_bonds": 0}, "structure_from_the_learned_potentials": {"cell_angstrom": [10.5, 10.5, 29.0], "elements": "O O O O O Si Si Si Si O Si Si O O O O O O O O Si Si O O Si Si O O O O Si O O Si Si O O Si O O Si Si Si Si O Si O O O O O O Si Si O O O Si O O O O O Si O O O O O Si O O Hf O Hf Hf Hf Hf O O O O O O O O O O O Hf O O O O O O O O O O O O O O Hf Hf Hf O O O O O Hf Hf Hf O O O O O Hf Hf Hf Hf Hf Hf O Hf O Hf Hf O O O O O Hf Hf O O Hf O O O O Tb O O O Tb Tb O Ti O O O O O Ti Tb O O O Ti Ti O", "tags": "0110100111100100111001010110001111000011111110111000011100000000001110012211112111212112212221211212122112122121212112121221222211221111212221121111111111111111111111", "positions_angstrom": [[1.5, 6.109, 8.709], [10.388, 1.865, 11.471], [1.356, 10.276, 11.625], [9.453, 1.032, 5.382], [8.048, 8.174, 11.688], [4.208, 8.184, 6.387], [9.647, 2.476, 6.177], [8.449, 6.744, 11.065], [2.006, 9.042, 10.836], [3.486, 9.517, 10.368], [7.454, 4.366, 9.784], [3.072, 6.487, 8.576], [7.533, 4.379, 8.078], [10.14, 8.235, 13.475], [8.498, 3.562, 5.763], [2.8, 2.696, 7.701], [2.132, 1.592, 9.932], [0.055, 4.158, 13.083], [4.924, 8.062, 12.164], [9.347, 2.106, 7.74], [7.524, 4.675, 6.492], [8.993, 4.302, 12.509], [7.769, 8.031, 7.821], [3.736, 5.753, 12.475], [6.704, 9.218, 7.851], [0.344, 7.217, 9.014], [8.958, 5.963, 12.423], [3.265, 4.152, 5.617], [8.193, 6.123, 6.107], [9.105, 8.671, 5.581], [1.432, 1.384, 11.378], [5.548, 2.608, 12.775], [9.08, 0.38, 9.877], [6.235, 2.121, 11.415], [9.963, 10.041, 5.893], [0.976, 9.902, 5.374], [5.645, 8.907, 6.666], [2.952, 1.328, 8.566], [5.55, 0.659, 11.097], [5.042, 5.008, 14.565], [8.749, 8.845, 13.039], [3.782, 7.099, 11.581], [9.068, 0.937, 11.398], [3.693, 5.77, 14.101], [9.75, 6.796, 10.108], [2.338, 2.895, 6.144], [9.036, 10.355, 12.567], [3.779, 6.659, 10.026], [7.26, 5.94, 10.265], [3.351, 7.867, 7.74], [0.69, 3.065, 6.012], [9.98, 10.101, 7.516], [4.397, 5.188, 6.255], [4.888, 10.21, 9.959], [5.913, 9.164, 9.286], [3.541, 9.79, 15.085], [5.934, 4.643, 6.052], [2.359, 10.478, 5.989], [3.961, 5.355, 7.823], [3.424, 9.337, 5.567], [2.252, 0.192, 7.621], [2.692, 1.472, 5.394], [4.458, 0.77, 8.829], [8.807, 7.499, 6.714], [10.143, 7.243, 7.577], [4.354, 6.725, 5.64], [1.087, 8.553, 9.586], [8.702, 3.998, 10.866], [6.29, 3.278, 10.22], [9.003, 0.622, 8.297], [7.481, 0.161, 7.867], [2.275, 7.783, 11.831], [3.941, 4.844, 23.197], [5.091, 3.094, 23.622], [8.132, 8.348, 19.482], [5.506, 3.114, 18.155], [0.089, 6.401, 17.492], [0.24, 10.114, 18.17], [10.341, 3.103, 23.626], [1.51, 10.143, 19.875], [6.782, 6.525, 19.93], [1.527, 3.125, 19.954], [2.649, 3.101, 23.573], [9.304, 4.444, 17.656], [5.412, 4.845, 21.808], [1.575, 1.466, 17.994], [9.326, 3.113, 19.846], [5.41, 8.346, 21.806], [10.338, 10.102, 23.621], [5.573, 10.236, 18.169], [7.896, 10.101, 23.571], [7.938, 8.35, 21.614], [5.412, 1.348, 21.803], [1.416, 9.83, 16.482], [2.646, 10.098, 23.568], [9.457, 6.216, 15.781], [4.068, 6.662, 19.657], [2.69, 1.353, 21.614], [4.228, 1.361, 17.662], [2.688, 8.352, 21.609], [4.261, 4.851, 17.875], [5.088, 10.097, 23.618], [5.086, 6.595, 23.621], [6.765, 4.867, 17.968], [5.464, 6.519, 18.212], [1.276, 10.103, 22.096], [2.954, 1.32, 19.494], [7.939, 4.849, 21.616], [10.337, 6.599, 23.622], [3.749, 8.114, 17.554], [7.894, 6.603, 23.572], [3.536, 2.698, 14.746], [6.53, 3.097, 22.096], [8.186, 1.32, 19.522], [1.28, 3.103, 22.098], [6.54, 8.357, 18.196], [6.161, 9.715, 16.183], [7.941, 1.352, 21.615], [6.773, 10.142, 19.94], [7.898, 3.1, 23.573], [2.845, 4.879, 19.455], [3.939, 8.346, 23.194], [9.189, 8.35, 23.199], [8.157, 4.828, 19.471], [6.526, 6.597, 22.097], [9.192, 4.849, 23.2], [2.645, 6.602, 23.564], [3.944, 1.347, 23.197], [1.618, 6.497, 20.046], [0.192, 3.067, 18.364], [6.527, 10.098, 22.096], [0.161, 8.352, 21.809], [4.011, 10.019, 19.472], [6.772, 3.158, 19.889], [9.23, 6.628, 19.119], [4.042, 3.047, 19.625], [9.193, 1.352, 23.2], [2.672, 8.226, 19.482], [0.162, 1.356, 21.81], [2.69, 4.847, 21.612], [1.275, 6.601, 22.093], [8.967, 8.805, 17.389], [6.749, 1.37, 18.103], [0.16, 4.851, 21.807], [1.351, 4.838, 17.964], [5.229, 8.826, 14.13], [9.296, 10.001, 19.708], [0.976, 8.142, 18.318], [2.252, 5.054, 14.401], [0.306, 6.374, 14.065], [7.738, 4.839, 15.844], [8.01, 3.99, 13.752], [1.629, 3.287, 13.913], [7.774, 1.803, 11.724], [3.752, 7.26, 14.753], [6.134, 3.075, 16.06], [7.644, 8.749, 14.279], [0.964, 2.428, 15.251], [5.219, 3.195, 14.481], [2.634, 1.119, 16.007], [1.354, 7.106, 15.936], [6.621, 6.855, 16.186], [9.567, 1.36, 17.969], [2.629, 8.418, 16.086], [7.504, 8.468, 16.247], [2.191, 2.198, 12.524]]}, "structure_after_r2SCAN": {"cell_angstrom": [10.5, 10.5, 29.0], "elements": "O O O O O Si Si Si Si O Si Si O O O O O O O O Si Si O O Si Si O O O O Si O O Si Si O O Si O O Si Si Si Si O Si O O O O O O Si Si O O O Si O O O O O Si O O O O O Si O O Hf O Hf Hf Hf Hf O O O O O O O O O O O Hf O O O O O O O O O O O O O O Hf Hf Hf O O O O O Hf Hf Hf O O O O O Hf Hf Hf Hf Hf Hf O Hf O Hf Hf O O O O O Hf Hf O O Hf O O O O Tb O O O Tb Tb O Ti O O O O O Ti Tb O O O Ti Ti O", "tags": "0110100111100100111001010110001111000011111110111000011100000000001110012211112111212112212221211212122112122121212112121221222211221111212221121111111111111111111111", "positions_angstrom": [[1.5, 6.109, 8.709], [10.382, 1.813, 11.51], [1.362, 10.215, 11.666], [9.453, 1.032, 5.382], [8.095, 8.107, 11.476], [4.208, 8.184, 6.387], [9.647, 2.476, 6.177], [8.424, 6.616, 10.986], [1.982, 8.965, 10.881], [3.381, 9.489, 10.252], [7.459, 4.286, 9.731], [3.072, 6.487, 8.576], [7.533, 4.379, 8.078], [10.308, 8.201, 13.032], [8.498, 3.562, 5.763], [2.8, 2.696, 7.701], [2.123, 1.574, 9.949], [0.292, 4.195, 12.807], [5.057, 8.235, 11.823], [9.347, 2.106, 7.74], [7.524, 4.675, 6.492], [9.193, 4.192, 12.308], [7.769, 8.031, 7.821], [4.221, 5.801, 12.315], [6.704, 9.218, 7.851], [0.309, 7.152, 9.021], [8.945, 5.846, 12.348], [3.265, 4.152, 5.617], [8.193, 6.123, 6.107], [9.105, 8.671, 5.581], [1.429, 1.315, 11.391], [5.512, 2.655, 12.584], [9.152, 0.328, 9.858], [6.201, 2.056, 11.28], [9.963, 10.041, 5.893], [0.976, 9.902, 5.374], [5.645, 8.907, 6.666], [2.952, 1.328, 8.566], [5.474, 0.581, 11.11], [5.255, 4.939, 14.501], [8.849, 8.742, 12.802], [3.963, 7.141, 11.47], [9.058, 0.895, 11.365], [4.013, 5.782, 13.915], [9.713, 6.568, 10.02], [2.338, 2.895, 6.144], [8.95, 10.318, 12.535], [3.82, 6.65, 9.966], [7.191, 5.819, 10.277], [3.351, 7.867, 7.74], [0.69, 3.065, 6.012], [9.98, 10.101, 7.516], [4.397, 5.188, 6.255], [4.828, 10.142, 9.94], [5.888, 9.143, 9.26], [3.618, 9.794, 14.622], [5.934, 4.643, 6.052], [2.359, 10.478, 5.989], [3.961, 5.355, 7.823], [3.424, 9.337, 5.567], [2.252, 0.192, 7.621], [2.692, 1.472, 5.394], [4.458, 0.77, 8.829], [8.807, 7.499, 6.714], [10.143, 7.243, 7.577], [4.354, 6.725, 5.64], [0.98, 8.463, 9.711], [8.78, 3.906, 10.696], [6.291, 3.182, 10.08], [9.003, 0.622, 8.297], [7.481, 0.161, 7.867], [2.415, 7.711, 11.861], [4.173, 4.53, 22.782], [5.323, 2.779, 23.207], [8.338, 8.082, 19.084], [5.732, 2.746, 17.818], [0.376, 6.137, 17.119], [0.414, 9.86, 17.768], [10.573, 2.788, 23.211], [1.709, 9.86, 19.476], [7.02, 6.164, 19.524], [1.752, 2.844, 19.505], [2.881, 2.786, 23.158], [9.598, 4.214, 17.249], [5.643, 4.53, 21.393], [1.739, 1.124, 17.635], [9.582, 2.804, 19.386], [5.642, 8.032, 21.39], [10.569, 9.788, 23.206], [5.655, 9.878, 17.846], [8.127, 9.786, 23.156], [8.169, 8.036, 21.199], [5.644, 1.033, 21.388], [1.415, 9.672, 15.954], [2.878, 9.783, 23.153], [9.756, 6.02, 15.41], [4.257, 6.47, 19.006], [2.922, 1.038, 21.198], [4.368, 1.052, 17.3], [2.92, 8.037, 21.194], [4.548, 4.498, 17.498], [5.32, 9.782, 23.203], [5.318, 6.28, 23.206], [7.065, 4.431, 17.606], [5.847, 6.093, 17.808], [1.508, 9.788, 21.68], [3.151, 1.047, 19.123], [8.171, 4.534, 21.201], [10.569, 6.285, 23.207], [3.822, 8.436, 17.176], [8.126, 6.289, 23.156], [3.591, 2.74, 14.642], [6.762, 2.782, 21.681], [8.382, 1.021, 19.097], [1.512, 2.789, 21.682], [6.679, 8.037, 17.851], [6.275, 9.423, 15.859], [8.173, 1.038, 21.2], [6.998, 9.806, 19.547], [8.13, 2.786, 23.158], [3.088, 4.606, 19.025], [4.171, 8.031, 22.779], [9.421, 8.035, 22.784], [8.459, 4.508, 19.091], [6.758, 6.282, 21.682], [9.424, 4.535, 22.785], [2.877, 6.287, 23.149], [4.176, 1.032, 22.782], [1.85, 6.214, 19.616], [0.442, 2.776, 17.867], [6.759, 9.784, 21.681], [0.392, 8.037, 21.394], [4.239, 9.795, 19.293], [7.029, 2.807, 19.514], [9.452, 6.349, 18.707], [4.276, 2.749, 19.274], [9.425, 1.037, 22.785], [2.865, 8.005, 19.075], [0.394, 1.041, 21.395], [2.922, 4.532, 21.196], [1.506, 6.286, 21.678], [9.094, 8.571, 17.028], [6.899, 1.001, 17.727], [0.392, 4.536, 21.392], [1.642, 4.571, 17.535], [5.424, 9.02, 13.773], [9.512, 9.719, 19.315], [1.156, 7.915, 17.912], [2.538, 5.079, 14.048], [0.567, 6.376, 13.686], [8.092, 4.539, 15.523], [8.305, 3.645, 13.512], [1.771, 3.334, 13.846], [7.727, 1.72, 11.574], [4.101, 7.29, 14.507], [6.332, 2.756, 15.722], [7.8, 8.482, 14.041], [1.048, 2.621, 15.277], [5.296, 3.134, 14.324], [2.72, 0.99, 15.655], [1.637, 6.95, 15.586], [6.944, 6.474, 15.967], [9.732, 1.082, 17.526], [2.773, 8.397, 15.678], [7.638, 8.181, 15.949], [2.201, 2.055, 12.584]]}, "notes_on_the_results": {"known_limit": "Where our DFT code holds a lanthanide's 4f shell in the core, it uses pslibrary's PAW files with an added f projector. That projector was set by agreement with VASP, so a repeat in VASP isn't wholly independent. "}, "run_times": ["melt and quench of 2 cells with the learned potential PET-MAD, 64 runs (166 atoms): 2,041 to 7,983 s each on 4 vCPUs (AMD EPYC, Intel Xeon).", "r²SCAN relaxation in our DFT code, 128 runs (166 atoms): 125 to 1,268 s each on 16 vCPUs (AMD EPYC, Intel Xeon).", "HSE06 single point in our DFT code, 4 runs (166 atoms): 578 to 921 s each on 16 vCPUs (AMD EPYC, Intel Xeon)."]}